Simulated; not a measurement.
{"formula": "Sr4CoHfO8", "space_group": "Cmmm", "property": "band gap and magnetic moments under pressure", "method": {"name": "r²SCAN+U (U = 2.3 eV on Co), from cells of slightly less and more volume with the shape and atoms relaxed, at 0 K", "program": "dft", "known_error": "In our tests of r²SCAN on nine mostly stiff crystals without moments, the gap's dE/d ln V was on average 1.0 eV from the measured one and its dE/dP 7 meV per GPa, though a soft crystal's error per GPa can be many times that, and those tests say nothing of a magnet's slopes."}, "notes": ["The slopes leave out spin–orbit coupling, which can change them.", "The remaining notes are on the crystal's structure and ground state.", "In our tests on oxides, the gap in r²SCAN with a U missed measured ones by 0.5 eV on average, and was about as often too wide as too narrow.", "r²SCAN+U can choose the wrong magnetic order, or give one to a crystal that really has none."], "caution": "Some of these results are doubtful; see the notes after them.", "values": {"gap_slope_with_pressure_meV_per_GPa": 2.8, "gap_slope_with_log_volume_eV": -0.37, "least_direct_gap_slope_with_log_volume_eV": -0.37, "log_moment_slope_with_log_volume": 1.36, "hydrostatic_bulk_modulus_GPa": 135}, "structure": {"cell": {"a": 5.511, "b": 12.656, "c": 5.507}, "sites": [["Sr", "4i", 0, 0.3529, 0], ["Sr", "4j", 0, 0.1439, 0.5], ["Co", "2a", 0, 0, 0], ["Hf", "2c", 0.5, 0, 0.5], ["O", "4i", 0, 0.1541, 0], ["O", "4j", 0, 0.3354, 0.5], ["O", "8o", 0.2398, 0, 0.2382]], "relaxed_in": "r²SCAN+U (U = 2.3 eV on Co)", "starting_structure": "a guess, made by putting other elements into another crystal's structure, and relaxing or resizing it with learned potentials"}, "ground_state": {"method": "r²SCAN+U", "program": "dft", "energy_above_hull_meV_per_atom": 5, "band_gap_eV": 1.76, "band_gap_with_spin_orbit_eV": 1.75, "magnetic_order": "antiferromagnetic"}, "notes_on_the_results": {"notes": ["With 2% less and more volume (steps of 0.02 in ln V), and the shape and atoms relaxed, in the same magnetic order, the pressure changes by +2.84 and −2.57 GPa, which is a bulk modulus of 135 GPa. Each 1% of volume changes a by 0.31%, b by 0.36% and c by 0.33%.", "The r²SCAN+U gap changes by +8 meV when squeezed and by −7 meV when stretched, so dE/d ln V is −0.37 eV and dE/dP is 2.8 meV per GPa.", "The gap stays direct, so the least direct gap has nearly the same slope.", "The integral of the spin density's size, which is 0.10 μB per atom, changes by −2.57% when squeezed and by +2.86% when stretched, so d ln m/d ln V is 1.36.", "Its elastic constants didn't settle whether the structure is mechanically stable, and these results are for it with its symmetry kept.", "A slope of under 1 eV in the volume is within the method's error, so even its sign is unsure."]}, "run_times": {"this_property": ["r²SCAN+U relaxation in a fixed cell, 7 runs (28 atoms, 120 k-points, spin-polarised): from 60 s (2 steps) to 2.4 min (4 steps) on 16 vCPUs (AMD EPYC), summing to 13 min.", "r²SCAN+U single point with band energies, 3 runs (28 atoms, 120 k-points, bands at 54 k-points, spin-polarised): 58 to 69 s each on 16 vCPUs (AMD EPYC), summing to 3.1 min.", "Together these used 4.2 vCPU-hours."]}}